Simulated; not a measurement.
{"formula": "Pd2Si", "space_group": "Pnma", "property": "band gap", "method": {"name": "HSE06, without phonons or spin–orbit coupling", "program": "dft", "known_error": "In our tests HSE06 closed several narrow gaps, of up to 0.3 eV, and an optical one of 0.75 eV. A zero can also be false where the real crystal has a lower symmetry."}, "values": {"band_gap_eV": 0.0}, "measured": ["Measured on Pd2Si (P-62m): band gap 0 eV (a metal, no gap)."], "structure": {"cell": {"a": 6.299, "b": 3.708, "c": 7.296}, "sites": [["Pd", "4c", 0.0294, 0.25, 0.1582], ["Pd", "4c", 0.1396, 0.25, 0.5707], ["Si", "4c", 0.2516, 0.25, 0.8767]], "relaxed_in": "r²SCAN", "starting_structure": "a calculated one from the Alexandria database"}, "ground_state": {"method": "r²SCAN", "program": "dft", "energy_above_hull_meV_per_atom": 0, "band_gap_eV": 0.0, "magnetic_order": "none"}, "run_times": {"this_property": ["HSE06 single point with band energies (12 atoms, 108 k-points, bands at 9 k-points): 2.6 min on 16 vCPUs (AMD EPYC)."]}}